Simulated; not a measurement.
{"property": "core-level binding energies and their shifts (XPS)", "molecule": "Hdmap", "molecule_name": "1-dimethylamino-2-propanol", "structure_from": "One conformer of a single free molecule, which r²SCAN+rVV10 in our DFT code relaxed from the learned potential OrbMol's. Some such vapours are largely dimers, and some of these compounds may never have been made.", "definition": "A binding energy is the energy that takes one electron out of that atom's core shell, with the other electrons relaxed and the nuclei held, as in the main line of an X-ray photoelectron spectrum (XPS). It counts from the vacuum level. A shift is this line less the other, so that a positive one is a higher binding energy. Its initial-state part is the change in the depth of the shell's Kohn–Sham level without a hole, and its final-state part is the rest, which is negative where the hole is better screened. Satellites, multiplets and vibrations are left out.", "method": "Plane-wave PAW DFT in VASP 6.6.1, in r²SCAN, HSE06, RPBE and PBEsol, all on that one structure, with a cutoff of 450 eV, real-space projectors, Gaussian smearing of 0.05 eV and a cube 17 Å wide, with the Coulomb kernel cut off. The PAW files are C, O, N_GW and H. Each energy is the difference of two self-consistent total energies, with and without the hole (ΔSCF). The hole is spherical and has no spin, and the rest of the core is frozen. The runs have no spin. The electron leaves the molecule. With a hole the bands' fillings are held, with few or no empty bands, so VASP's warnings of too few bands and of their order are expected. The energy is minimised until a step gains under 3 meV, or for at most 40 steps (twice, if those still gain over 30), in PBEsol from the ground state's orbitals, and then in each other functional from the last one's. That aims at the state which grows out of the ground state, though where the hole pulls an empty level down, electrons can drift into it. Charges are Bader's, from critic2, and count the hole's own. They're only a rough guide to a shift, since a hole makes its atom's basin swell, and the border between two atoms of one element moves easily.", "scale": "The calculation gives only differences, so each functional is made to match one measured line of each element, which no shift depends on: C 1s at 290.84 eV in CH4 gas (as given by Wang and Chong, 2025); O 1s at 539.9 eV in H2O gas (as given by Ozaki et al., 2016); N 1s at 405.52 eV in NH3 gas (as given by Jana and Herbert, 2023).", "known_errors": "Our lab check was on free molecules. r²SCAN missed 90 measured shifts between two gases or two atoms of one by 0.14 eV on average, or 7% of their mean size (HSE06 by 0.16 eV, RPBE by 0.21 eV and PBEsol by 0.17 eV), and by 0.8 at most, and had the right sign in 86 of the 86 of 0.2 eV or more. That met our own marks. On the molecules by which we chose the PAW files, r²SCAN's shifts differed on average from those of all-electron PySCF, whose whole core relaxes, by 0.05 eV for C (1%; 10 molecules; 0.03 eV in the final-state part alone), 0.03 eV for O (2%; 8 molecules; 0.05 eV in the final-state part alone) and 0.04 eV for N (1%; 8 molecules; 0.02 eV in the final-state part alone). A line also depends on its structure: bonds 0.02 Å shorter moved one molecule's Hf 4f by 0.22 eV.", "lines": [{"line": "C 1s", "atom": "C1", "which_is": "C bonded to 3 H and C", "atoms_like_it_with_itself": 1, "bond_lengths_ang": {"H": [1.09, 1.09, 1.09], "C": [1.51]}, "binding_energy_eV": {"r²SCAN": 290.46, "HSE06": 290.47, "RPBE": 290.42, "PBEsol": 290.49}, "shifts": [{"from": "free CH4's C bonded to 4 H", "eV": {"r²SCAN": -0.38, "HSE06": -0.37, "RPBE": -0.42, "PBEsol": -0.35}, "initial-state_part_in_r²SCAN_eV": 0.19, "final-state_part_in_r²SCAN_eV": -0.57}], "in_r²SCAN": {"bader_charge_without_and_with_the_hole_e": [0.04, -1.11]}}, {"line": "C 1s", "atom": "C2", "which_is": "C bonded to H, O and 2 C", "atoms_like_it_with_itself": 1, "bond_lengths_ang": {"H": [1.1], "O": [1.42], "C": [1.51, 1.52]}, "binding_energy_eV": {"r²SCAN": 291.87, "HSE06": 291.92, "RPBE": 291.78, "PBEsol": 291.92}, "shifts": [{"from": "free CH4's C bonded to 4 H", "eV": {"r²SCAN": 1.03, "HSE06": 1.08, "RPBE": 0.94, "PBEsol": 1.08}, "initial-state_part_in_r²SCAN_eV": 1.86, "final-state_part_in_r²SCAN_eV": -0.83}], "in_r²SCAN": {"bader_charge_without_and_with_the_hole_e": [0.66, -0.54]}}, {"line": "O 1s", "atom": "O3", "which_is": "O bonded to H and C", "atoms_like_it_with_itself": 1, "bond_lengths_ang": {"H": [0.97], "C": [1.42]}, "binding_energy_eV": {"r²SCAN": 537.85, "HSE06": 537.85, "RPBE": 537.79, "PBEsol": 537.89}, "shifts": [{"from": "free H2O's O bonded to 2 H", "eV": {"r²SCAN": -2.05, "HSE06": -2.05, "RPBE": -2.11, "PBEsol": -2.01}, "initial-state_part_in_r²SCAN_eV": -0.61, "final-state_part_in_r²SCAN_eV": -1.44}], "in_r²SCAN": {"bader_charge_without_and_with_the_hole_e": [-1.19, -0.71]}}, {"line": "C 1s", "atom": "C4", "which_is": "C bonded to 2 H, N and C", "atoms_like_it_with_itself": 1, "bond_lengths_ang": {"H": [1.09, 1.11], "N": [1.46], "C": [1.52]}, "binding_energy_eV": {"r²SCAN": 291.22, "HSE06": 291.27, "RPBE": 291.16, "PBEsol": 291.27}, "shifts": [{"from": "free CH4's C bonded to 4 H", "eV": {"r²SCAN": 0.38, "HSE06": 0.43, "RPBE": 0.32, "PBEsol": 0.43}, "initial-state_part_in_r²SCAN_eV": 1.28, "final-state_part_in_r²SCAN_eV": -0.9}], "in_r²SCAN": {"bader_charge_without_and_with_the_hole_e": [0.37, -0.74]}}, {"line": "N 1s", "atom": "N5", "which_is": "N bonded to 3 C", "atoms_like_it_with_itself": 1, "bond_lengths_ang": {"C": [1.45, 1.45, 1.46]}, "binding_energy_eV": {"r²SCAN": 404.95, "HSE06": 405.01, "RPBE": 404.91, "PBEsol": 405.12}, "shifts": [{"from": "free NH3's N bonded to 3 H", "eV": {"r²SCAN": -0.57, "HSE06": -0.51, "RPBE": -0.61, "PBEsol": -0.4}, "initial-state_part_in_r²SCAN_eV": 0.89, "final-state_part_in_r²SCAN_eV": -1.46}], "in_r²SCAN": {"bader_charge_without_and_with_the_hole_e": [-1.15, -1.14]}}, {"line": "C 1s", "atom": "C6", "which_is": "C bonded to 3 H and N", "atoms_like_it_with_itself": 2, "bond_lengths_ang": {"H": [1.09, 1.09, 1.1], "N": [1.45]}, "binding_energy_eV": {"r²SCAN": 291.44, "HSE06": 291.45, "RPBE": 291.36, "PBEsol": 291.44}, "shifts": [{"from": "free CH4's C bonded to 4 H", "eV": {"r²SCAN": 0.6, "HSE06": 0.61, "RPBE": 0.52, "PBEsol": 0.6}, "initial-state_part_in_r²SCAN_eV": 1.23, "final-state_part_in_r²SCAN_eV": -0.63}], "in_r²SCAN": {"bader_charge_without_and_with_the_hole_e": [0.51, -0.75]}}], "agreement_of_the_functionals": {"shifts_whose_sign_they_agree_on": 6, "shifts_whose_sign_they_disagree_on": 0, "their_mean_span": "0.12 eV, or 15% of the shifts' mean size"}, "structure": {"about": "In Å. The atoms with lines are numbered.", "atoms": ["C1 0.00 0.00 0.00", "C2 -1.36 0.44 0.51", "O3 -1.17 1.39 1.54", "C4 -2.16 -0.74 1.05", "N5 -3.36 -0.27 1.74", "C6 -4.39 0.17 0.81", "C -3.89 -1.29 2.64", "H 0.56 0.86 -0.36", "H 0.57 -0.47 0.80", "H -0.10 -0.71 -0.82", "H -1.91 0.90 -0.32", "H -1.98 1.33 2.08", "H -2.40 -1.45 0.24", "H -1.54 -1.26 1.79", "H -4.75 -0.89 3.18", "H -4.21 -2.19 2.10", "H -3.13 -1.57 3.36", "H -5.25 0.55 1.37", "H -4.74 -0.65 0.16", "H -4.01 0.97 0.18"]}, "run_times": ["the ground state of a molecule in VASP, in PBEsol and then RPBE and then r²SCAN and then HSE06 (20 atoms): 267 s on 16 vCPUs (AMD EPYC).", "a core hole of a molecule in VASP, in PBEsol and then RPBE and then r²SCAN and then HSE06, 6 runs (20 atoms): 172 to 229 s each on 16 vCPUs (AMD EPYC, Intel Xeon)."]}